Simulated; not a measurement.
{"formula": "Ca2LaTaO6", "space_group": "R-3", "property": "relaxed structure and formation energy", "method": {"name": "r²SCAN", "program": "dft", "known_error": "On oxides and halides in our tests, it missed measured formation enthalpies by 0.07 eV per atom and volumes by 1% on average. Its competing phases and elements may have used any of our builds. Put on one zero, their energies agreed within 0.13 meV per atom in nine of ten, but about one magnetic run in fifty ended in another state."}, "notes": ["A learned potential took the relaxation's first steps, and DFT finished it. No distortion of lower symmetry was looked for, except any that an order of spins or orbitals brings, so the crystal may be unstable against one.", "The values with spin–orbit coupling rest on a further run, with no atom moved. All the others leave it out.", "The hull is built from a list of measured and predicted phases of these elements, in the same method. Most of those were relaxed by a learned potential and then loosely by DFT, which in a few left the potential's cell as it was.", "In our tests the cohesive energies of 22 transition metals missed by 0.4 eV per atom on average, and a compound carries its elements' errors in proportion.", "In a wide-gap oxide of Ti, V, Nb, Ta, Mo or W, the gap in r²SCAN is typically 0 to 15% below the measured edge of absorption, by our tests."], "structure": {"cell": {"a": 5.926, "c": 14.256}, "sites": [["Ca", "6c", 0, 0, 0.2792], ["La", "3a", 0, 0, 0], ["Ta", "3b", 0, 0, 0.5], ["O", "18f", 0.0226, 0.2814, 0.584]], "relaxed_in": "r²SCAN", "before_relaxation": {"source": "a calculated one from the Alexandria database", "space_group": "R-3", "cell": {"a": 5.959, "c": 14.39}, "sites": [["Ca", "6c", 0, 0, 0.2796], ["La", "3a", 0, 0, 0], ["Ta", "3b", 0, 0, 0.5], ["O", "18f", 0.0246, 0.2832, 0.584]]}}, "values": {"formation_energy_eV_per_atom": -3.358, "energy_above_hull_meV_per_atom": 89, "cohesive_energy_eV_per_atom": 6.67, "band_gap_eV": 4.31, "gap_is_direct": false, "least_direct_gap_eV": 4.54, "density_g_per_cm3": 5.7, "volume_Å3_per_atom": 14.45, "magnetic_order": "none", "formation_energy_with_spin_orbit_eV_per_atom": -3.357, "band_gap_with_spin_orbit_eV": 4.29, "least_direct_gap_with_spin_orbit_eV": 4.51, "dimensions_of_bonding": 3, "is_polar": false, "nearest_neighbours_Å": {"Ta–O": 2.0, "Ca–O": 2.32, "La–O": 2.41}, "neighbours": {"Ca": "6 O (3 at 2.32 and 3 at 2.53 Å)", "La": "6 O at 2.41 Å [LaO₆ octahedron, angles 82 to 98°]", "Ta": "6 O at 2.00 Å [TaO₆ octahedron]", "O": "1 Ta at 2.00 Å, 2 Ca at 2.32 and 2.53 Å and 1 La at 2.41 Å"}, "shortest_distances_of_other_pairs_Å": {"Ca–Ta": 3.15, "Ca–La": 3.51, "Ca–Ca": 3.75}, "lowest_mixture_of_other_formulas": [{"formula": "Ca4Ta2O9", "space_group": "P2_1/c", "share_of_atoms": 0.5, "formation_energy_eV_per_atom": -3.342, "structure_is_from": "the Materials Project"}, {"formula": "La3TaO7", "space_group": "Cmcm", "share_of_atoms": 0.367, "formation_energy_eV_per_atom": -3.646, "structure_is_from": "the Materials Project"}, {"formula": "CaO", "space_group": "Fm-3m", "share_of_atoms": 0.133, "formation_energy_eV_per_atom": -3.219, "structure_is_from": "the Materials Project"}], "energy_above_that_mixture_meV_per_atom": 80}, "notes_on_the_results": {"notes": ["Through its 6 O, Ca shares a face with 1 Ta, edges with 3 Ca and 3 La, and corners with 3 Ta. Through its 6 O, La shares edges with 6 Ca, and corners with 6 Ta. Through its 6 O, Ta shares faces with 2 Ca, and corners with 6 Ca and 6 La.", "The formation energy is relative to fcc Ca, double hcp La, bcc Ta and O₂ molecules.", "The crystal lies 89 meV per atom above another structure of this formula, one from the Materials Project in space group Pc. That structure has a formation energy of −3.447 eV per atom and 13.6 Å³ per atom, and is listed with 20 atoms in its primitive cell. On its own mesh of k-points, that structure's gap is 4.6 eV in r²SCAN.", "No moments survive from a start with parallel spins.", "The band gap is indirect, from a point near k = (0.43, 0, 0.86) to Γ. The least direct gap lies at Γ. Here k is in the reciprocal axes of the conventional cell."]}, "run_times": {"relaxation_and_ground_state": ["The learned potential PET-MAD, first guess at the structure, which DFT may not use (10 atoms): 13 s on 4 vCPUs (AMD EPYC).", "r²SCAN single point, 3 runs (10 atoms): from 5 s (50 k-points) to 11 s (7×7×7 k-mesh) on 4 vCPUs (AMD EPYC), summing to 25 s.", "r²SCAN relaxation (10 atoms, 4×4×4 k-mesh, 6 steps): 11 s on 4 vCPUs (AMD EPYC).", "r²SCAN single point with band energies, 2 runs (10 atoms, 4×4×4 k-mesh): 8 s (bands at 18 k-points) and 16 s (bands at 81 k-points) on 4 vCPUs (AMD EPYC).", "r²SCAN+SOC single point with band energies (10 atoms, 50 k-points, bands at 10 k-points): 13 s on 4 vCPUs (AMD EPYC).", "Together these used 5.7 vCPU-minutes."]}}